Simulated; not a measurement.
{"step": "Ti(CH3CH(CH2)CH3)F3* → TiF3* + CH3CH(CH2)CH3*", "abbreviations": {"CH3CH(CH2)CH3": "isobutyl, C4H9"}, "face": "γ-TiAl(110)", "about": "Part of a network of reactions for the thermal atomic layer deposition of TiAl on itself. The slab was cut from the crystal at rev-vdW-DF2's lattice (a = 2.808, c = 4.064 Å), and is 8.4 Å thick, with its lowest 57% of atoms held and Al outermost. Its indices are those of the usual four-atom cell, whose a is √2 times that one. In rev-vdW-DF2 it had the lowest surface energy, by only 1 to 3%, of 8 endings of 5 low-index faces that aren't polar, each in its smallest cell, at chemical potentials midway between those of the film's equilibria with its two neighbouring solids. In rev-vdW-DF2's tests of this slab with Cl, CO and an adatom, a finer k-mesh than the energies' moved an energy of adsorption by up to 0.02 eV (1.3%), a wider cell (where the site was the same) by 0.02 eV (1.4%), and more held layers by 0.09 eV (6.0%), where the percentages are of those energies' mean size. The film is taken to be this form of the crystal, though it may grow in another, or be amorphous. The clean slab has no moment in rev-vdW-DF2, but r²SCAN+rVV10 has a magnetic state that is 5 meV an atom lower, which isn't used.", "method": "Plane-wave PAW DFT in our DFT code. rev-vdW-DF2 made the structures and vibrations, from starts that learned potentials proposed, and r²SCAN+rVV10, optB88-vdW and RPBE are single points on those structures. optB88-vdW is close kin to rev-vdW-DF2, so their agreement shows little, and RPBE has no dispersion, so it binds large fragments too weakly. A star marks what is adsorbed. Each fragment is alone in its cell on a clean face, where a film that grows is crowded and rough. Energies are electronic, with no zero-point energy unless they say so. The slab is Al48Ti36, with its lowest 48 atoms held, in a cell of 1.37 nm² by 27.5 Å, with a dipole correction. Its k-mesh is 2×2 shifted for structures and 3×3 for energies, which are extrapolated from a Gaussian smearing of 0.2 eV. Each energy had a search for lower electronic states. rev-vdW-DF2's also tested for a magnet, and the other methods have spin only where it found one. Wavenumbers are with the slab held still, so by the reduced mass the stretch of a bond to one of its atoms is too low, by up to about half where that atom is much the lighter. Reactants and products are each at their lowest found, and apart, from runs that aren't among those timed here. Atoms count as bonded within 1.22 times the sum of their covalent radii plus 0.1 Å, and hollows of different stacking aren't told apart.", "search": "The learned potential PET-MAD began 18 scans and 40 guesses with the bonds half made, and refined the lowest, which it also tried at 24 other places. Another learned potential climbed from 32 copies of the lowest tops. DFT tried 4 of the lowest paths, and a lower one may exist. Moves between sites and conformers are taken to be faster than the step. One calculator jumped between all these structures, which is the likely cause of any warning on its trajectory's energy.", "known_errors": ["Against 15 barriers of small molecules on Ru, Rh, Ir and NiAl, derived from measurements (three are those of functionals that match molecular beams, one of them RPBE), the mean absolute error was 0.41 eV (46% of the mean size) in rev-vdW-DF2, 0.50 (55%) in r²SCAN+rVV10, 0.35 (39%) in optB88-vdW and 0.16 (18%) in RPBE. On average rev-vdW-DF2 put the 7 from the gas 0.56 eV (77%) too low, the 5 splittings on the surface 0.29 eV (31%) too low and the 3 recombinations 0.28 eV (22%) too high. In rev-vdW-DF2, 29 differences between them of over 0.2 eV (0.87 on average) were 58% off, and 86% had the right sign. So rev-vdW-DF2 missed our pass mark (0.2 eV and 25%, with differences under 50% off and 85% right in sign). RPBE met it. Trends between faces are barely tested. No measured case had a halogen, a precursor or a large ligand, or was on Mo or a silicide.", "In all 26 whole reactions that were checked against tabulated enthalpies (of metal halides, carbonyls and RuO₄), all four methods put the way from the gaseous precursor to the film too far uphill, by a mean 1.6 to 1.9 eV a molecule (47% to 57% of the mean size). Their spread doesn't show this error, and how it's shared among the steps is unknown.", "A random 162 steps were searched again on PET-MAD alone, about three times as hard and from another seed. In rev-vdW-DF2 its top was over 0.1 eV lower (about 14% of a typical barrier) in 24, and that much higher in 11. Only 10 of the lower ones were converged saddles that lead to the products, and those were at most 0.5 eV lower.", "As a test of the program alone, VASP made r²SCAN+rVV10 single points on the same structures for 1099 steps of smaller fragments without spin. Its barriers differed from our DFT code's by a mean 0.004 eV (0.6% of their mean size), and by at most 0.03."], "outcome": "The top is a saddle that was converged on DFT's forces, with a negative curvature along its mode. DFT relaxations from its two sides gave the structures before and after it. Those could stop at 0.05 eV/Å, so either may be a shelf and no true minimum.", "top_above_the_reactants_eV": {"rev-vdW-DF2": 0.96, "r²SCAN+rVV10": 1.13, "optB88-vdW": 0.99, "RPBE": 1.01, "range": "0.17 eV, 17% of their mean size (0.17 eV without RPBE)"}, "reaction_energy_eV": {"rev-vdW-DF2": 0.64, "r²SCAN+rVV10": 0.86, "optB88-vdW": 0.62, "RPBE": 0.42, "range": "0.44 eV, 69% of their mean size (0.24 eV without RPBE)", "signs": "agree"}, "rates": {"about": "By transition-state theory, at kT/h over the highest in free energy of the top and the two sides, with no tunnelling, diffusion or count of equivalent paths. Where two fragments meet, a constant is per site, and is to be multiplied by both coverages. The adsorbate's atoms vibrate harmonically on a rigid slab, with imaginary modes and those under 50 cm⁻¹ raised to that, which understates the entropy of what is loosely bound.", "°C": [200, 300, 400], "forward": {"rev-vdW-DF2_zero_point_change_to_the_top_eV": -0.08, "rev-vdW-DF2_prefactor_over_the_top_at_300_°C_per_s": "3.1e+13", "log10_rate_constant_per_s": {"rev-vdW-DF2": [4.0, 5.7, 7.0], "r²SCAN+rVV10": [2.2, 4.3, 5.7], "optB88-vdW": [3.7, 5.5, 6.7], "RPBE": [3.5, 5.3, 6.6], "range": [1.8, 1.4, 1.3], "range_without_RPBE": [1.8, 1.4, 1.3]}}, "backward": {"rev-vdW-DF2_zero_point_change_to_the_top_eV": -0.04, "rev-vdW-DF2_prefactor_over_the_top_at_300_°C_per_s": "3.8e+12", "log10_rate_constant_per_s": {"rev-vdW-DF2": [9.5, 10.1, 10.5], "r²SCAN+rVV10": [10.1, 10.6, 10.9], "optB88-vdW": [9.0, 9.7, 10.1], "RPBE": [6.7, 7.8, 8.5], "range": [3.4, 2.8, 2.4], "range_without_RPBE": [1.1, 0.9, 0.8]}}}, "in_rev-vdW-DF2": {"apart": {"Ti(CH3CH(CH2)CH3)F3*": "Ti to 4 Al and 1 Ti; C to 1 Al; F to 1 Al (×3)", "TiF3*": "Ti to 4 Al and 1 Ti; F to 1 Al (×3)", "CH3CH(CH2)CH3*": "C to 1 Al"}, "along_the_path": {"before": {"eV_against_the_top_on_the_structures_mesh": -0.95, "parting_Ti1–C2_Å": 2.3, "bonded": "Ti to 4 Al and 1 Ti; C to 1 Al; F to 1 Al (×3)"}, "top": {"eV_against_the_top_on_the_structures_mesh": 0.0, "parting_Ti1–C2_Å": 3.69, "bonded": "Ti to 4 Al and 1 Ti; C to 2 Al; F to 1 Al (×3)"}, "after": {"eV_against_the_top_on_the_structures_mesh": -0.34, "parting_Ti1–C2_Å": 4.75, "bonded": "Ti to 4 Al and 1 Ti; C to 1 Al; F to 1 Al (×3)"}}, "at_the_top": {"bonds_to_the_slab_Å": {"Ti1–Ti(s)": [2.58], "Ti1–Al(s)": [2.75, 2.81, 2.84, 3.06], "C2–Al(s)": [2.25, 2.27], "F15–Al(s)": [1.91], "F16–Al(s)": [1.92], "F17–Al(s)": [1.88]}, "own_bonds_Å": {"C2–C5": 1.54, "C5–C7": 1.53, "C5–C11": 1.53, "Ti1–F15": 1.97, "Ti1–F16": 1.97, "Ti1–F17": 1.98}, "bader_charge_e": -2.29, "bader_charges_e": {"Ti1": 1.1, "C2": -0.82, "C5": 0.07, "C7": 0.02, "C11": 0.02, "F15": -0.85, "F16": -0.86, "F17": -0.84}, "work_function_eV": {"clean": 4.29, "with_it": 4.13}, "d_band_centre_of_the_bonded_atoms_when_clean_eV": 1.13, "largest_move_of_a_slab_atom_Å": 0.18, "wavenumbers_cm-1": "112i 42 58 90 116 121 130 141 144 165 187 205 220 251 267 271 292 310 377 399 429 434 486 500 799 899 929 941 962 1021 1117 1148 1155 1286 1305 1333 1346 1368 1431 1437 1448 1454 2784 2822 2861 2918 2924 2979 2985 2993 2997", "structure_Å": "Ti1 0.00 0.00 1.36; C2 2.21 -2.93 1.79; H3 1.56 -3.79 2.07; H4 1.52 -2.11 2.13; C5 3.51 -2.91 2.62; H6 4.36 -2.80 1.92; C7 3.55 -1.71 3.57; H8 3.45 -0.76 3.02; H9 2.73 -1.76 4.31; H10 4.50 -1.68 4.12; C11 3.70 -4.23 3.37; H12 3.71 -5.09 2.67; H13 4.65 -4.23 3.92; H14 2.88 -4.39 4.09; F15 -1.27 -1.41 1.89; F16 1.61 0.98 1.93; F17 -1.42 1.28 1.88; Ti(s) 0.07 -0.12 -1.22; Al(s) 2.22 -1.58 -0.04; Al(s) -1.97 -1.57 0.11; Al(s) 2.24 1.23 0.13; Al(s) -2.01 1.38 0.10; Al(s) 2.18 -4.27 -0.01"}}, "doubts": ["Some of these results are doubtful; see the notes after them."], "notes_on_the_results": {"doubts": ["TiF3* has a moment, but r²SCAN+rVV10 would make the whole slab a magnet. So that method ran without spin, and its energy includes rev-vdW-DF2's change with spin, of -0.01 eV.", "TiF3* has a moment in RPBE that differs from rev-vdW-DF2's by over 2 μB, so that energy may include the slab's own magnetism."]}, "run_times": ["a search for a fragment's poses with the learned potential PET-MAD (101 atoms): 772 s on 16 vCPUs (AMD EPYC).", "a search for a step's saddles with the learned potential PET-MAD (101 atoms): 4,418 s on 16 vCPUs (Intel Xeon).", "rev-vdW-DF2 search for a saddle and its ends in our DFT code, with the learned potential PET-MAD choosing the steps, 2 runs (101 atoms): 3,429 to 3,660 s each on 16 vCPUs (AMD EPYC, Intel Xeon).", "rev-vdW-DF2 relaxation of a slab in our DFT code (84 atoms): 24 s on 16 vCPUs (AMD EPYC).", "rev-vdW-DF2 single point on a slab in our DFT code, with a search for lower electronic states, 2 runs (84 atoms): 22 to 315 s each on 16 vCPUs (AMD EPYC).", "r²SCAN+rVV10 single point on a slab in our DFT code, with a search for lower electronic states, 2 runs (84 to 101 atoms): 122 to 591 s each on 16 vCPUs (AMD EPYC, Intel Xeon).", "optB88-vdW single point on a slab in our DFT code, with a search for lower electronic states, 2 runs (84 to 101 atoms): 37 to 53 s each on 16 vCPUs (AMD EPYC).", "RPBE single point on a slab in our DFT code, with a search for lower electronic states, 2 runs (84 to 101 atoms): 27 to 66 s each on 16 vCPUs (AMD EPYC).", "searches for saddles and their ends with a learned potential, and not DFT (101 atoms): 34 s on one shared H100.", "rev-vdW-DF2 single point on a slab in our DFT code, with a search for lower electronic states (101 atoms): 523 s on 32 vCPUs (Intel Xeon).", "rev-vdW-DF2 force constants of an adsorbate by finite differences in our DFT code, 3 runs (101 atoms): 919 to 2,216 s each on 16 vCPUs (AMD EPYC, Intel Xeon)."]}